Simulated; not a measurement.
{"formula": "Mo3Ni3C", "space_group": "Fd-3m", "property": "magnetic ground state among collinear orders", "method": {"name": "r²SCAN", "program": "dft", "known_error": "On metals of V to Ni other than oxides and halides in our tests, it told rightly whether a magnet has a net moment or is an antiferromagnet in 82 of 96, made strong magnets' net moments 14% too large on average, and gave moments to 13 of 22 that have no magnetic order. Its competing phases and elements may have used one too. Put on one zero, their energies agreed within 0.13 meV per atom in nine of ten, but about one magnetic run in fifty ended in another state."}, "notes": ["The moments are spins alone, and a site's is that within a sphere whose radius is about 0.4 of its atom's shortest bond.", "A label such as Ni1 counts that element's sites, in the structure's order.", "Moments that are too large can reverse the polarisation's sign, as they do in iron.", "In our tests r²SCAN made most magnetic metals' net moments too large, a few by over half. A weak moment can be several times too large, and even a large one may not be real."], "caution": "Some of these results are doubtful; see the notes after them.", "structure": {"origin_choice": 2, "cell": {"a": 10.99}, "sites": [["Mo", "48f", 0.4197, 0.125, 0.125], ["Ni", "16c", 0, 0, 0], ["Ni", "32e", 0.2081, 0.2081, 0.2081], ["C", "16d", 0.5, 0.5, 0.5]], "relaxed_in": "r²SCAN", "starting_structure": "a calculated one from the Materials Project"}, "values": {"magnetic_order": "ferromagnetic", "kind_of_order_is_decided_in_this_method": false, "net_moment_μB_per_formula_unit": 0.69, "magnetisation_T": 0.097, "site_moments_μB": {"Mo": 0.04, "Ni1": 0.12, "Ni2": 0.2}, "spin_polarisation_at_fermi_level_percent": -15, "list_of_orders": [{"order": "parallel spins (0.1 μB on Ni)", "energy_meV_per_magnetic_atom": 0}, {"order": "no moments", "energy_meV_per_magnetic_atom": 0.2}]}, "ground_state": {"method": "r²SCAN", "program": "dft", "energy_above_hull_meV_per_atom": 45}, "notes_on_the_results": {"notes": ["By their coarse meshes of k-points, the list's energies can be several meV off.", "The polarisation is averaged over about 0.1 eV, and is negative since it favours the minority spin.", "The magnetic order is undecided, since the lowest states are too close to rank with confidence. One of them has no moments, and the values are for another. DFT often gives a metal weak moments that the real one lacks, so this one's may not be real.", "This is the lowest state found from nine collinear starts. The list's distances and energies, per Ni, are from rougher runs with fewer k-points, on the structure relaxed from parallel spins. With the full k-points, and relaxed only where that promised a gain, the best other state lies 1.0 meV per Ni higher."]}}